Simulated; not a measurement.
{"formula": "Tl4PbTe3", "space_group": "I4/mcm", "property": "band gap under pressure", "method": {"name": "r²SCAN+rVV10, from cells of slightly less and more volume with the shape and atoms relaxed, at 0 K", "program": "dft", "known_error": "In our tests of r²SCAN on nine mostly stiff crystals without moments, the gap's dE/d ln V was on average 1.0 eV from the measured one and its dE/dP 7 meV per GPa, though a soft crystal's error per GPa can be many times that."}, "notes": ["The remaining notes are on the crystal's structure and ground state.", "The ground state's two gaps alone don't show whether spin–orbit coupling has inverted the bands.", "Without spin–orbit coupling, the gap in r²SCAN+rVV10 of a compound of Pb, Bi or Po can be far wider than the real one, as it is in PbTe and Bi₂Te₃.", "With spin–orbit coupling a gap in r²SCAN+rVV10 is usually too narrow, unless the bands are inverted, so it needn't be nearer the real one than the gap without."], "caution": "Some of these results are doubtful; see the notes after them.", "values": {"gap_slope_with_pressure_meV_per_GPa": -64.1, "gap_slope_with_log_volume_eV": 2.12, "least_direct_gap_slope_with_log_volume_eV": 2.12, "hydrostatic_bulk_modulus_GPa": 33.0}, "structure": {"cell": {"a": 8.87, "c": 13.137}, "sites": [["Tl", "16l", 0.146, 0.646, 0.1605], ["Pb", "4c", 0, 0, 0], ["Te", "4a", 0, 0, 0.25], ["Te", "8h", 0.3356, 0.8356, 0]], "relaxed_in": "r²SCAN+rVV10", "starting_structure": "a measured one from the Crystallography Open Database"}, "ground_state": {"method": "r²SCAN+rVV10", "program": "dft", "energy_above_hull_meV_per_atom": 0, "band_gap_eV": 0.36, "band_gap_with_spin_orbit_eV": 0.07, "magnetic_order": "none"}, "notes_on_the_results": {"notes": ["With 1% less and more volume (steps of 0.01 in ln V), and the shape and atoms relaxed, the pressure changes by +0.34 and −0.32 GPa, which is a bulk modulus of 33.0 GPa. Each 1% of volume changes a by 0.30% and c by 0.40%.", "The r²SCAN+rVV10 gap changes by −21 meV when squeezed and by +21 meV when stretched, so dE/d ln V is 2.12 eV and dE/dP is −64.1 meV per GPa.", "The gap stays direct, so the least direct gap has nearly the same slope.", "Spin–orbit coupling more than halves the gap in r²SCAN+rVV10, so these values, which leave it out, may be far off."]}, "run_times": {"this_property": ["r²SCAN+rVV10 relaxation in a fixed cell, 5 runs (16 atoms, 75 k-points): from 7 s (1 step) to 15 s (3 steps) on 16 vCPUs (AMD EPYC), summing to 52 s.", "r²SCAN+rVV10 single point with band energies, 3 runs (16 atoms, 75 k-points, bands at 32 k-points): 7 to 14 s each on 16 vCPUs (AMD EPYC), summing to 34 s.", "Together these used 23 vCPU-minutes."]}}